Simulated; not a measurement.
{"formula": "ScMnGa5", "space_group": "P4/mmm", "property": "magnetocrystalline anisotropy and orbital moments", "method": {"name": "r²SCAN with spin–orbit coupling, in the projected form, by second variation, summed by tetrahedra", "program": "dft", "known_error": "On 20 ferromagnetic metals in our tests, given their measured structures and orders, it had the measured easy direction for 16 and the anisotropy constant within a factor of two for 10, but another order can reverse its sign. r²SCAN has no unique form for spins that can tilt. On 60 random magnets with small cells, in the DFT code but with smearing, older PAW data and coarser k-meshes, the spin–orbit part in its multicollinear form, which we trust less, differed from the projected form's by a median of 21%, and had the other sign for 6. In the projected form, second variation came within 10% of self-consistent runs for 56 of the 58 of those that had both."}, "notes": ["In the calculated order, spins are opposed in all of the Mn–Mn pairs at 4.19 Å and in none at 5.93 Å. The real crystal's pattern can be another.", "The anisotropy is for 0 K, and includes the dipolar energy. We haven't tested the orbital moments against measurements.", "The remaining notes are on the crystal's structure and ground state.", "r²SCAN can give a metal moments that are too large, or that the real one lacks, and can choose the wrong order."], "caution": "The crystal's structure or ground state is in some doubt; see the notes after the results.", "structure": {"cell": {"a": 4.192, "c": 6.685}, "sites": [["Sc", "1a", 0, 0, 0], ["Mn", "1b", 0, 0, 0.5], ["Ga", "1c", 0.5, 0.5, 0], ["Ga", "4i", 0, 0.5, 0.2966]], "relaxed_in": "r²SCAN", "starting_structure": "a calculated one from the Alexandria database"}, "values": {"anisotropy_constant_MJ_per_m3": 0.13, "anisotropy_energy_meV_per_magnetic_atom": 0.098, "easy_axis": "c", "direction_is_clear_of_the_k_point_error": true, "orbital_moments_μB": {"spins along c": {"Sc": -0.003, "Mn": 0.011}, "spins along a": {"Sc": -0.004, "Mn": 0.012}}}, "ground_state": {"method": "r²SCAN", "program": "dft", "energy_above_hull_meV_per_atom": 14, "magnetic_order": "antiferromagnetic"}, "notes_on_the_results": {"notes": ["Spin–orbit coupling is added to the collinear state by second variation. In r²SCAN the spin moments within atomic spheres are Sc ±0.19, Mn ±2.89 μB.", "The easy axis is c. Spins at right angles to it, along a, cost 0.098 meV per magnetic atom more, so K = 0.133 MJ/m³, to within about 0.005 from the k-points and how they are summed.", "In meV per magnetic atom, the energy along a less that along c is made of +0.083 from spin–orbit coupling in second variation with smearing, −0.003 from removing the smearing and +0.018 from the dipolar fields between the atoms (without a sample's shape). Half the change in each element's spin–orbit energy is Sc −0.004, Mn +0.051, Ga +0.037. That splits what two elements cause together equally between them, and would add up to the first part if second order were exact.", "Orbital moments are means over a site's atoms, projected on orthogonalised (Löwdin) atomic orbitals, in second variation, and positive where parallel to the atom's spin.", "The dipolar part is summed over the spin density of the run without spin–orbit coupling. It leaves out each atom's field on itself, taking an atom to be all the points that lie nearest to it. With touching spheres as the atoms, it would be +0.019 meV per magnetic atom, in place of +0.018.", "In its projected form, r²SCAN sees the spin density only along the direction that is being tested, so a tilt of the spins away from that direction has no exchange field.", "The finest k-mesh has 1,728 points. The directions' energies are summed on it by tetrahedra, which have no smearing but converge more slowly with the k-mesh. The density, the spin and orbital moments and the elements' shares have a Gaussian smearing of 0.1 eV. The PAW data and the cutoff, of 528 eV, are the defaults of the DFT code.", "The remaining notes are on the crystal's structure and ground state.", "Against the structure on which the magnetic orders were first compared, the lowest one's relaxation strains the crystal by up to 1.3%."]}, "run_times": {"this_property": ["r²SCAN single point (14 atoms, 216 k-points, spin-polarised): 20 s on 4 vCPUs (Intel Xeon).", "NumPy and SciPy, dipolar sum over the spin density: 6 s on 4 vCPUs (Intel Xeon).", "r²SCAN single point with force-theorem magnetic anisotropy, continued from the converged state (14 atoms, 216 k-points, 1,728-point k-mesh for the non-self-consistent bands, spin-polarised): 4.7 min on 4 vCPUs (Intel Xeon).", "Together these used 20 vCPU-minutes."]}}